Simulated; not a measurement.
{"formula": "CaYAgTe2S", "space_group": "Cmcm", "property": "orbital make-up of the electronic states", "method": {"name": "r²SCAN+rVV10, with Löwdin's projections of the states", "program": "our DFT code", "known_error": "In our tests on 61 crystals, our DFT code and VASP agreed within 0.05 eV on a centre and 1 point on a share nine times in ten, but another choice of orbitals often changes a share by 10 to 60% of itself, and typically moves a centre by 0.1 eV, or by 0.3 for an early metal's d and 0.7 for a metal's p."}, "notes": ["Our DFT code projects the states on free atoms' orbitals, made orthogonal by Löwdin's method, and our own script averages over energy, so counts and shares are approximate.", "A shell's centre is the mean energy of the middle 80% of its filled states, over all its element's atoms, and its marks are the means around their 10% and 90% points. Its count includes its share of the bonds, so a formally empty shell has one too.", "Energies are from the valence-band top, and states are counted down to −12 eV, or −17 for Y 4d, Te 5s, Te 5p and S 3p. A shell may have gaps between its marks, so its centre is a mean and needn't be a level. Weight in a distant band can pull a mark far out, and the centre too.", "The shares of the highest filled and the lowest empty state are means over any states that are degenerate with them. Those within 0.3 eV can differ, since a flatter band nearby can outweigh that state.", "The rest of the states lies in shells that aren't named, such as most elements' outer s, or in no orbital, as between the atoms. Most metals' empty p shells aren't projected on, so their neighbours' counts and shares take in part of that weight.", "The empty d shell of Ca is projected on for the shares, and not for the counts.", "The d shells of Ca and Y are wide enough to take in part of the neighbours' states, so their weight in the filled states can be too high.", "These states are calculated without spin–orbit coupling, which would split Te 5p.", "The remaining notes are on the crystal's structure and ground state.", "r²SCAN+rVV10 puts Cu's and Ag's filled d levels too high, so such a compound's gap is typically 0.6 to 1.1 eV too narrow, and can close.", "With spin–orbit coupling a gap in r²SCAN+rVV10 is usually too narrow, so it needn't be nearer the real one than the gap without."], "structure": {"cell": {"a": 4.258, "b": 14.173, "c": 10.429}, "sites": [["Ag", "4c", 0, 0.4839, 0.25], ["Ca", "4c", 0, 0.7264, 0.25], ["Y", "4a", 0, 0, 0], ["Te", "8f", 0, 0.3492, 0.0592], ["S", "4c", 0, 0.0843, 0.25]], "relaxed_in": "r²SCAN+rVV10", "starting_structure": "a calculated one from the Open Quantum Materials Database"}, "values": {"filled_shells": {"Ag 4d": {"electrons_per_atom": 9.8, "centre_eV": -4.52, "lower_mark_eV": -5.3, "upper_mark_eV": -2.4}, "Y 4d": {"electrons_per_atom": 1.9, "centre_eV": null, "lower_mark_eV": null, "upper_mark_eV": -1.0}, "Te 5s": {"electrons_per_atom": 1.8, "centre_eV": -10.84, "lower_mark_eV": -11.3, "upper_mark_eV": -8.4}, "Te 5p": {"electrons_per_atom": 4.9, "centre_eV": -2.26, "lower_mark_eV": -4.5, "upper_mark_eV": -0.7}, "S 3p": {"electrons_per_atom": 5.0, "centre_eV": -3.37, "lower_mark_eV": -5.3, "upper_mark_eV": -1.4}}, "shares_within_0.3_eV_of_the_valence_band_top_percent": {"Te 5p": 71, "S 3p": 12, "Ag 4d": 8, "Y 4d": 4, "Ca 3d": 1, "the rest": 4}, "shares_within_0.3_eV_of_the_conduction_band_bottom_percent": {"Y 4d": 64, "Ca 3d": 15, "Te 5p": 7, "S 3p": 3, "Ag 4d": 2, "the rest": 9}, "shares_of_the_highest_filled_state_percent": {"Te 5p": 74, "S 3p": 12, "Ag 4d": 8, "the rest": 6}, "shares_of_the_lowest_empty_state_percent": {"Y 4d": 65, "Ca 3d": 17, "Te 5p": 4, "Ag 4d": 3, "S 3p": 3, "the rest": 8}}, "ground_state": {"method": "r²SCAN+rVV10", "program": "our DFT code", "energy_above_hull_meV_per_atom": 92, "magnetic_order": "none"}, "notes_on_the_results": {"notes": ["Part of Y 4d lies far down, among the s bands, which pull its lower mark down to −9.7 eV, and can pull its centre too, which comes out at −3.21 eV, so neither is given as a value."]}, "run_times": {"this_property": ["Our DFT code, r²SCAN+rVV10 single point with density of states, 2 runs (12 atoms, 108 k-points, 1,176-point k-mesh for the density of states): 25 to 29 s each on 16 vCPUs (AMD EPYC).", "Of these, the runs added for the analysis of the shells (methods run: r²SCAN+rVV10) used 6.7 vCPU-minutes.", "Of these, the runs added for the analysis of the band edges (methods run: r²SCAN+rVV10) used 7.7 vCPU-minutes.", "A calculation may also rest on runs that weren't added for it."]}}